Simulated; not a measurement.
{"step": "2 NH* → NH2* + N*", "face": "HfN(100)", "about": "Part of a network of reactions for the thermal atomic layer deposition of HfN on itself. The slab was cut from the crystal at rev-vdW-DF2's lattice (a = 4.529 Å), and is 6.9 Å thick, with its lowest 50% of atoms held and Hf and N outermost. In rev-vdW-DF2 it had the lowest surface energy of 6 endings with the film's own formula, of 6 low-index faces that aren't polar, each in its smallest cell. In rev-vdW-DF2's tests of this slab with Cl, CO and an adatom, a finer k-mesh than the energies' moved an energy of adsorption by up to 0.02 eV (1.1%), a wider cell (where the site was the same) by 0.01 eV (0.6%), and more held layers by 0.07 eV (3.0%), where the percentages are of those energies' mean size. Its low work function can bring the program's warning of density in the vacuum, but 7.5 Å more vacuum moved the energies of NH₃, NH₂ and Br by at most 0.001 eV (0.1% of their binding). Vibrations are taken on a rigid slab, so by the reduced mass the stretch of a bond to one of its N, other than H's, can be a quarter or more too low.", "method": "Plane-wave PAW DFT in our DFT code. rev-vdW-DF2 made the structures and vibrations, from starts that learned potentials proposed, and r²SCAN+rVV10, optB88-vdW and RPBE are single points on those structures. optB88-vdW is close kin to rev-vdW-DF2, so their agreement shows little, and RPBE has no dispersion, so it binds large fragments too weakly. A star marks what is adsorbed. Each fragment is alone in its cell on a clean face, where a film that grows is crowded and rough. Energies are electronic, with no zero-point energy unless they say so. The slab is Hf40N40, with its lowest 40 atoms held, in a cell of 1.03 nm² by 22.5 Å, with a dipole correction. Its k-mesh is 2×2 shifted for structures and 3×3 for energies, which are extrapolated from a Gaussian smearing of 0.2 eV. Each energy had a search for lower electronic states. rev-vdW-DF2's also tested for a magnet, and the other methods have spin only where it found one. Wavenumbers are with the slab held still, so by the reduced mass the stretch of a bond to one of its atoms is too low, by up to about half where that atom is much the lighter. Reactants and products are each at their lowest found, and apart, from runs that aren't among those timed here. Atoms count as bonded within 1.22 times the sum of their covalent radii plus 0.1 Å, and hollows of different stacking aren't told apart.", "search": "The learned potential PET-MAD began 18 scans and 40 guesses with the bonds half made, and refined the lowest, which it also tried at 24 other places. Another learned potential climbed from 32 copies of the lowest tops. DFT tried 2 of the lowest paths, and a lower one may exist. Moves between sites and conformers are taken to be faster than the step. One calculator jumped between all these structures, which is the likely cause of any warning on its trajectory's energy.", "known_errors": ["Against 15 barriers of small molecules on Ru, Rh, Ir and NiAl, derived from measurements (three are those of functionals that match molecular beams, one of them RPBE), the mean absolute error was 0.41 eV (46% of the mean size) in rev-vdW-DF2, 0.50 (55%) in r²SCAN+rVV10, 0.35 (39%) in optB88-vdW and 0.16 (18%) in RPBE. On average rev-vdW-DF2 put the 7 from the gas 0.56 eV (77%) too low, the 5 splittings on the surface 0.29 eV (31%) too low and the 3 recombinations 0.28 eV (22%) too high. In rev-vdW-DF2, 29 differences between them of over 0.2 eV (0.87 on average) were 58% off, and 86% had the right sign. So rev-vdW-DF2 missed our pass mark (0.2 eV and 25%, with differences under 50% off and 85% right in sign). RPBE met it. Trends between faces are barely tested. No measured case had a halogen, a precursor or a large ligand, or was on Mo or a silicide.", "A random 162 steps were searched again on PET-MAD alone, about three times as hard and from another seed. In rev-vdW-DF2 its top was over 0.1 eV lower (about 14% of a typical barrier) in 24, and that much higher in 11. Only 10 of the lower ones were converged saddles that lead to the products, and those were at most 0.5 eV lower.", "As a test of the program alone, VASP made r²SCAN+rVV10 single points on the same structures for 1099 steps of smaller fragments without spin. Its barriers differed from our DFT code's by a mean 0.004 eV (0.6% of their mean size), and by at most 0.03."], "outcome": "The top is a saddle that was converged on DFT's forces, with a negative curvature along its mode. DFT relaxations from its two sides gave the structures before and after it. Those could stop at 0.05 eV/Å, so either may be a shelf and no true minimum.", "top_above_the_reactants_eV": {"rev-vdW-DF2": 0.72, "r²SCAN+rVV10": 0.76, "optB88-vdW": 0.82, "RPBE": 1.11, "range": "0.39 eV, 46% of their mean size (0.10 eV without RPBE)"}, "reaction_energy_eV": {"rev-vdW-DF2": 0.31, "r²SCAN+rVV10": 0.36, "optB88-vdW": 0.39, "RPBE": 0.72, "range": "0.41 eV, 92% of their mean size (0.08 eV without RPBE)", "signs": "agree"}, "rates": {"about": "By transition-state theory, at kT/h over the highest in free energy of the top and the two sides, with no tunnelling, diffusion or count of equivalent paths. Where two fragments meet, a constant is per site, and is to be multiplied by both coverages. The adsorbate's atoms vibrate harmonically on a rigid slab, with imaginary modes and those under 50 cm⁻¹ raised to that, which understates the entropy of what is loosely bound.", "°C": [200, 300, 400], "forward": {"rev-vdW-DF2_zero_point_change_to_the_top_eV": -0.08, "rev-vdW-DF2_prefactor_over_the_top_at_300_°C_per_s": "6.2e+11", "log10_rate_constant_per_s": {"rev-vdW-DF2": [5.0, 6.1, 6.9], "r²SCAN+rVV10": [4.6, 5.8, 6.7], "optB88-vdW": [3.9, 5.3, 6.2], "RPBE": [0.9, 2.7, 4.1], "range": [4.1, 3.4, 2.8], "range_without_RPBE": [1.1, 0.8, 0.7]}}, "backward": {"rev-vdW-DF2_zero_point_change_to_the_top_eV": -0.16, "rev-vdW-DF2_prefactor_over_the_top_at_300_°C_per_s": "6.7e+12", "log10_rate_constant_per_s": {"rev-vdW-DF2": [10.1, 10.6, 11.0], "r²SCAN+rVV10": [10.2, 10.7, 11.0], "optB88-vdW": [9.9, 10.5, 10.9], "RPBE": [10.3, 10.8, 11.1], "range": [0.4, 0.3, 0.2], "range_without_RPBE": [0.3, 0.2, 0.1]}}}, "in_rev-vdW-DF2": {"apart": {"NH*": "N to 1 Hf", "NH2*": "N to 2 Hf", "N*": "N to 2 Hf"}, "along_the_path": {"before": {"eV_against_the_top_on_the_structures_mesh": -0.85, "parting_N3–H4_Å": 1.03, "forming_N1–H4_Å": 2.75, "bonded": "N to 2 Hf (×2)"}, "top": {"eV_against_the_top_on_the_structures_mesh": 0.0, "parting_N3–H4_Å": 1.33, "forming_N1–H4_Å": 1.31, "bonded": "N to 2 Hf (×2); H to 1 Hf"}, "after": {"eV_against_the_top_on_the_structures_mesh": -0.61, "parting_N3–H4_Å": 2.79, "forming_N1–H4_Å": 1.02, "bonded": "N to 2 Hf (×2)"}}, "at_the_top": {"bonds_to_the_slab_Å": {"N1–Hf(s)": [2.06, 2.47], "N3–Hf(s)": [2.0, 2.11], "H4–Hf(s)": [2.26]}, "own_bonds_Å": {"N1–H2": 1.03, "N1–H4": 1.31, "N3–H4": 1.33}, "bader_charge_e": -2.04, "bader_charges_e": {"N1": -1.37, "H2": 0.32, "N3": -1.41, "H4": 0.43}, "work_function_eV": {"clean": 2.87, "with_it": 3.53}, "d_band_centre_of_the_bonded_atoms_when_clean_eV": 1.44, "largest_move_of_a_slab_atom_Å": 0.53, "wavenumbers_cm-1": "1435i 190 278 357 516 564 594 652 684 1264 1457 3376", "structure_Å": "N1 0.00 0.00 1.89; H2 -0.66 -0.12 2.67; N3 0.88 2.38 1.72; H4 0.66 1.12 2.07; Hf(s) -0.64 1.83 0.36; Hf(s) 0.20 -1.12 0.16; Hf(s) 2.13 2.83 0.22"}}, "notes_on_the_results": {"doubts": ["The minimum just before the top, with the reactants side by side, lies 0.17 eV below them apart, so the barrier from there is that much higher."]}, "run_times": ["a search for a fragment's poses with the learned potential PET-MAD (82 atoms): 88 s on 16 vCPUs (AMD EPYC).", "a search for a step's saddles with the learned potential PET-MAD (84 atoms): 1,004 s on 16 vCPUs (AMD EPYC).", "rev-vdW-DF2 search for a saddle and its ends in our DFT code, with the learned potential PET-MAD choosing the steps (84 atoms): 657 s on 16 vCPUs (AMD EPYC).", "rev-vdW-DF2 relaxation of a slab in our DFT code (80 atoms): 41 s on 16 vCPUs (AMD EPYC).", "rev-vdW-DF2 single point on a slab in our DFT code, with a search for lower electronic states, 3 runs (80 to 84 atoms): 29 to 459 s each on 16 vCPUs (AMD EPYC).", "r²SCAN+rVV10 single point on a slab in our DFT code, with a search for lower electronic states, 2 runs (80 to 84 atoms): 337 to 399 s each on 16 vCPUs (Intel Xeon).", "optB88-vdW single point on a slab in our DFT code, with a search for lower electronic states, 2 runs (80 to 84 atoms): 83 to 164 s each on 16 vCPUs (AMD EPYC, Intel Xeon).", "RPBE single point on a slab in our DFT code, with a search for lower electronic states, 2 runs (80 to 84 atoms): 45 to 51 s each on 16 vCPUs (AMD EPYC).", "searches for saddles and their ends with a learned potential, and not DFT (84 atoms): 8 s on one shared H100.", "rev-vdW-DF2 force constants of an adsorbate by finite differences in our DFT code (84 atoms): 765 s on 16 vCPUs (Intel Xeon)."]}